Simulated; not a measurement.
{"formula": "Ba2SrSn2As4", "space_group": "C2/m", "property": "relaxed structure and formation energy", "method": {"name": "r²SCAN+rVV10", "program": "dft"}, "notes": ["A learned potential took the relaxation's first steps, and DFT finished it. No distortion of lower symmetry was looked for, except any that an order of spins or orbitals brings, so the crystal may be unstable against one.", "The values with spin–orbit coupling rest on a further run, with no atom moved. All the others leave it out.", "The hull is built from a list of measured and predicted phases of these elements, in the same method. Most of those were relaxed by a learned potential and then loosely by DFT, which in a few left the potential's cell as it was.", "The states at the Fermi level are averaged over about 0.1 eV.", "A label such as As1 counts that element's sites, in the structure's order.", "Our list of phases has no other structure of this formula, so none was compared."], "structure": {"cell": {"a": 15.975, "b": 4.901, "c": 7.384, "beta": 107.54}, "sites": [["Ba", "4i", 0.1334, 0, 0.5709], ["Sr", "2a", 0, 0, 0], ["Sn", "4i", 0.3313, 0, 0.982], ["As", "4i", 0.2106, 0, 0.1907], ["As", "4i", 0.4765, 0, 0.2764]], "relaxed_in": "r²SCAN+rVV10", "before_relaxation": {"source": "a calculated one from the Alexandria database", "space_group": "C2/m", "cell": {"a": 16.154, "b": 4.952, "c": 7.424, "beta": 106.92}, "sites": [["Ba", "4i", 0.1353, 0, 0.5721], ["Sr", "2a", 0, 0, 0], ["Sn", "4i", 0.3333, 0, 0.9868], ["As", "4i", 0.2111, 0, 0.1937], ["As", "4i", 0.4806, 0, 0.2911]]}}, "values": {"formation_energy_eV_per_atom": -0.895, "energy_above_hull_meV_per_atom": 115, "cohesive_energy_eV_per_atom": 3.74, "band_gap_eV": 0.0, "states_at_fermi_level_per_eV_per_atom": 0.12, "unenhanced_sommerfeld_coefficient_mJ_per_K2_per_mol_of_atoms": 0.29, "density_g_per_cm3": 5.42, "volume_Å3_per_atom": 30.63, "magnetic_order": "none", "formation_energy_with_spin_orbit_eV_per_atom": -0.895, "band_gap_with_spin_orbit_eV": 0.0, "states_at_fermi_level_with_spin_orbit_per_eV_per_atom": 0.12, "dimensions_of_bonding": 3, "is_polar": false, "nearest_neighbours_Å": {"Sn–As": 2.66, "Sr–As": 3.23, "Ba–As": 3.39}, "neighbours": {"Ba": "7 As at 3.39 to 3.71 Å and 1 Sn at 3.66 Å [1 more As at 4.37 Å]", "Sr": "6 As (2 at 3.23 and 4 at 3.28 Å) [SrAs₆ octahedron, angles 83 to 97°]", "Sn": "4 As (1 at 2.66, 2 at 2.75 and 1 at 2.81 Å) [SnAs₄, with angles of 97, 98, 114 and 126°]", "As1": "3 Sn (2 at 2.75 and 1 at 2.81 Å), 1 Sr at 3.23 Å and 3 Ba (1 at 3.39 and 2 at 3.56 Å)", "As2": "1 Sn at 2.66 Å, 2 Sr at 3.28 Å and 4 Ba (2 at 3.40 and 2 at 3.71 Å)"}, "shortest_distances_of_other_pairs_Å": {"Sr–Sn": 3.62, "Sn–Sn": 3.64}, "lowest_mixture_of_other_formulas": [{"formula": "Ba3Sn2As4", "space_group": "P2_1/c", "share_of_atoms": 0.667, "formation_energy_eV_per_atom": -1.022, "structure_is_from": "the Materials Project"}, {"formula": "Sr3Sn2As4", "space_group": "P2_1/c", "share_of_atoms": 0.333, "formation_energy_eV_per_atom": -0.987, "structure_is_from": "the Materials Project"}], "energy_above_that_mixture_meV_per_atom": 115}, "notes_on_the_results": {"notes": ["Through its 7 As, Ba shares faces with 3 Ba and 1 Sr, edges with 4 Ba, 1 Sr and 3 Sn, and corners with 6 Sr and 7 Sn. Through its 6 As, Sr shares faces with 2 Ba, edges with 2 Ba, 2 Sr and 4 Sn, and corners with 12 Ba and 2 Sn. Through its 4 As, Sn shares edges with 3 Ba, 2 Sr and 2 Sn, and corners with 7 Ba, 1 Sr and 2 Sn (Sn–As–Sn 126°).", "The formation energy is relative to bcc Ba, fcc Sr (ferromagnetic in r²SCAN+rVV10, unlike the real metal; the moments lower that metal by about 8 meV per Sr atom), grey Sn and grey As.", "No moments survive from a start with parallel spins.", "Its electrons could fill whole bands, but these overlap the next by at least 1.63 eV."], "on_the_method": {"known_error": "On compounds with a large volume per atom in our tests, it missed measured formation enthalpies by 0.06 eV per atom and volumes by 1.7% on average. Its competing phases and elements may have used any of our builds. Put on one zero, their energies agreed within 0.13 meV per atom in nine of ten, but about one magnetic run in fifty ended in another state."}}, "run_times": {"relaxation_and_ground_state": ["The learned potential PET-MAD, first guess at the structure, which DFT may not use (9 atoms): 11 s on 4 vCPUs (AMD EPYC).", "r²SCAN+rVV10 single point, 2 runs (9 atoms): 17 s (135 k-points, light settings) and 20 s (36 k-points, spin-polarised) on 4 vCPUs.", "r²SCAN+rVV10 single point, 2 runs (9 atoms): 7 s (135 k-points, spin-polarised, light settings) and 11 s (360 k-points) on 16 vCPUs (AMD EPYC).", "r²SCAN+rVV10 relaxation (9 atoms, 144 k-points, 7 steps): 16 s on 16 vCPUs (AMD EPYC).", "r²SCAN+rVV10 single point with band energies (9 atoms, 160 k-points, bands at 282 k-points): 13 s on 16 vCPUs (AMD EPYC).", "r²SCAN+rVV10 single point with density of states (9 atoms, 72 k-points, 576-point k-mesh for the density of states): 10 s on 16 vCPUs (AMD EPYC).", "r²SCAN+rVV10+SOC single point with density of states (9 atoms, 72 k-points, 576-point k-mesh for the density of states): 33 s on 16 vCPUs (AMD EPYC).", "Together these used 27 vCPU-minutes."]}}